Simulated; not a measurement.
{"formula": "Ba2AlSbAs", "space_group": "P2_1/m", "property": "Bader charges", "method": {"name": "r²SCAN+rVV10, with Bader's analysis of the density", "program": "our DFT code", "known_error": "In our tests on over 100 crystals, our DFT code's and VASP's mean charges of an element differed by 0.01 e in the median, and by about 0.3 e at most, in perchlorates, where our DFT code's match a calculation with all the electrons."}, "notes": ["A Bader charge is not an oxidation state: in a salt it's usually smaller, and in an alloy it also counts how the atoms share the space.", "Our own script averages the atoms' charges, and gives any maximum of the density on a bond between two like atoms of a non-metal or metalloid to those atoms.", "Electrons between the atoms, as in an electride, count as an atom's unless the density has a maximum there.", "The values leave out spin–orbit coupling."], "values": {"mean_charges_e": {"Ba": 1.27, "Al": 1.18, "Sb": -1.79, "As": -1.93}, "mean_basin_volumes_Å3": {"Ba": 31.0, "Al": 16.9, "Sb": 54.9, "As": 41.3}}, "structure": {"cell": {"a": 7.723, "b": 4.564, "c": 10.414, "beta": 107.51}, "sites": [["Ba", "2e", 0.2067, 0.25, 0.3997], ["Ba", "2e", 0.2468, 0.25, 0.9775], ["Al", "2e", 0.5151, 0.25, 0.7372], ["Sb", "2e", 0.6823, 0.25, 0.298], ["As", "2e", 0.8335, 0.25, 0.8258]], "relaxed_in": "r²SCAN+rVV10", "starting_structure": "a calculated one from the Alexandria database"}, "ground_state": {"method": "r²SCAN+rVV10", "program": "our DFT code", "energy_above_hull_meV_per_atom": 121, "magnetic_order": "none"}, "run_times": {"this_property": ["Our DFT code, r²SCAN+rVV10 single point with Bader charges (10 atoms, 270 k-points): 24 s on 16 vCPUs (Intel Xeon)."]}}